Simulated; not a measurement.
{"material": "amorphous La₀.₇Al₀.₃O₀.₉₁N₀.₃₉ on Ge", "family": "amorphous insulators on silicon, germanium and other cubic channels", "design": {"channel": "Ge", "host": "La", "guest": "Al", "share": 0.3, "nitrogen": 0.3}, "what": "one cell of amorphous La₀.₇Al₀.₃O₀.₉₁N₀.₃₉", "formula": "Al13La30N17O39", "method": "Quenched from the melt with the learned potential PET-MAD, which also gave the vibrations, and relaxed with its cell in r²SCAN (our DFT code). The gap with vibrations is from one snapshot, so its difference from the gap at rest is noisy. A gap is at Γ. It passes over one filled level for every 20 anions, and up to as many empty ones that are spread over fewer than ten atoms. The optical permittivity is from r²SCAN in VASP.", "check_against_measurements": {"summary": "This method failed its check, against internal photoemission from one group on 12 channels and photoemission from seven groups on silicon. Between channels, a change in the insulator's conduction edge over the channel's valence edge was 0.68 eV off (root mean square), where 0.5 was allowed and predicting no change gives 0.70. A change of insulator was 0.69 eV off for electrons, against 0.64, and 0.87 for holes, against 0.92. Without silica, both were about twice as far off as predicting no change. Against internal photoemission, the conduction edges of insulators other than silica lay 0.5 eV too low on silicon, on average, and 0.5 eV too high on germanium. Barriers for holes were 0.7 eV too high on average, and Al₂O₃'s and HfO₂'s on silicon 0.9 to 2.3 eV too high. Nine of the alloy channels weren't compared, SiGe among them. The channel's gap, which the barrier for electrons subtracts, is unchecked, as are the density, the permittivity and the bonds.", "properties": {}}, "caveats": ["By our own rule, a cell is partly crystallised if its cations' strongest Bragg peak is over half a perfect crystal's. Glassy ones have 0.15 to 0.4 of it, and some lie between.", "The hybrid's gaps of these glasses can miss those of real films by about 2 eV either way. Silica's is 9.9 eV against a measured 8.9 (Afanas'ev and Stesmans, 2000)."], "quench_ps": 14.7, "partly_crystallised": false, "density_g_cm3": 5.427, "optical_permittivity_zz": 4.502, "gap_ev": {"r2scan": 2.429, "hse06": 3.194, "dielectric_dependent_pbe0": 3.718, "dielectric_dependent_pbe0_with_vibrations": 3.549}, "cations": {"Al": {"anions_around": 4.0, "median_bond_angstrom": 1.821}, "La": {"anions_around": 6.2, "median_bond_angstrom": 2.508}}, "largest_force_left_ev_angstrom": 0.052, "structure_from_learned_potential": {"lattice_angstrom": [[11.784, 0.0, 0.0], [0.0, 11.784, 0.0], [0.0, 0.0, 11.784]], "sites_fractional": [["Al", 0.6024, 0.0212, 0.4669], ["O", 0.1916, 0.9248, 0.0114], ["N", 0.9521, 0.0799, 0.1303], ["La", 0.2576, 0.8567, 0.8115], ["Al", 0.3824, 0.3209, 0.2962], ["La", 0.5534, 0.5282, 0.478], ["La", 0.4294, 0.8222, 0.5392], ["La", 0.4309, 0.6025, 0.8361], ["O", 0.3465, 0.5552, 0.4878], ["N", 0.3544, 0.7357, 0.9633], ["N", 0.4932, 0.7135, 0.3672], ["La", 0.6347, 0.8957, 0.7887], ["N", 0.2998, 0.6868, 0.7015], ["La", 0.4255, 0.3791, 0.0449], ["N", 0.1593, 0.7243, 0.1685], ["La", 0.6163, 0.1149, 0.2292], ["La", 0.59, 0.3548, 0.7827], ["N", 0.4317, 0.2072, 0.2011], ["Al", 0.8419, 0.1983, 0.1041], ["La", 0.1974, 0.2879, 0.8425], ["O", 0.6456, 0.3231, 0.5791], ["O", 0.1115, 0.8888, 0.6632], ["La", 0.3395, 0.0671, 0.0709], ["O", 0.4612, 0.2038, 0.9302], ["La", 0.0898, 0.2343, 0.1838], ["Al", 0.2581, 0.7983, 0.0711], ["La", 0.4105, 0.1015, 0.7272], ["O", 0.6813, 0.4544, 0.3367], ["La", 0.7468, 0.4444, 0.1277], ["Al", 0.7967, 0.5451, 0.3691], ["Al", 0.8269, 0.7633, 0.2314], ["O", 0.0473, 0.4166, 0.8572], ["La", 0.0447, 0.0428, 0.9482], ["O", 0.7665, 0.2608, 0.2239], ["Al", 0.168, 0.8884, 0.5224], ["Al", 0.5928, 0.8359, 0.3456], ["O", 0.3054, 0.4548, 0.8902], ["La", 0.3311, 0.0728, 0.3698], ["O", 0.8932, 0.7824, 0.5439], ["N", 0.6913, 0.8431, 0.22], ["Al", 0.9143, 0.3929, 0.9236], ["N", 0.9239, 0.3236, 0.0617], ["O", 0.6196, 0.1061, 0.7978], ["N", 0.6542, 0.8742, 0.503], ["O", 0.1301, 0.5448, 0.5869], ["La", 0.8652, 0.9703, 0.4494], ["La", 0.9393, 0.8198, 0.7367], ["O", 0.1371, 0.2965, 0.6491], ["O", 0.7335, 0.7532, 0.7016], ["N", 0.5807, 0.4648, 0.9626], ["La", 0.0015, 0.6438, 0.0727], ["La", 0.5218, 0.7942, 0.0818], ["La", 0.8197, 0.1517, 0.7511], ["O", 0.9138, 0.809, 0.107], ["O", 0.8139, 0.3642, 0.8069], ["La", 0.7449, 0.5948, 0.8259], ["Al", 0.5885, 0.12, 0.9474], ["O", 0.2283, 0.0772, 0.799], ["O", 0.8976, 0.0056, 0.6409], ["O", 0.9318, 0.6047, 0.7347], ["O", 0.4537, 0.8966, 0.7297], ["N", 0.9114, 0.4741, 0.4499], ["O", 0.2948, 0.9727, 0.5451], ["O", 0.5826, 0.5366, 0.7058], ["O", 0.929, 0.8225, 0.3276], ["O", 0.4624, 0.3302, 0.4257], ["La", 0.9598, 0.4173, 0.6365], ["O", 0.2477, 0.2765, 0.3582], ["Al", 0.2461, 0.64, 0.5651], ["Al", 0.5144, 0.2599, 0.548], ["O", 0.0832, 0.9845, 0.4408], ["La", 0.2701, 0.3748, 0.5345], ["N", 0.7171, 0.1394, 0.029], ["La", 0.005, 0.6601, 0.4374], ["O", 0.0058, 0.1682, 0.8096], ["N", 0.717, 0.1027, 0.4059], ["O", 0.9089, 0.2296, 0.5827], ["La", 0.1298, 0.5869, 0.7972], ["O", 0.3593, 0.8733, 0.1594], ["O", 0.1829, 0.1992, 0.0226], ["La", 0.0755, 0.1064, 0.6283], ["O", 0.5416, 0.9833, 0.0002], ["O", 0.5125, 0.1093, 0.5498], ["O", 0.3721, 0.4545, 0.2287], ["N", 0.4129, 0.2929, 0.6634], ["La", 0.3204, 0.6503, 0.2967], ["N", 0.2072, 0.7511, 0.4598], ["N", 0.8515, 0.6085, 0.2351], ["Al", 0.7444, 0.7566, 0.5524], ["O", 0.8601, 0.5299, 0.9745], ["N", 0.5029, 0.9729, 0.353], ["La", 0.0757, 0.9119, 0.2248], ["O", 0.0763, 0.7477, 0.8825], ["O", 0.2009, 0.07, 0.2224], ["La", 0.78, 0.9411, 0.0455], ["O", 0.8571, 0.9596, 0.8672], ["O", 0.7254, 0.6348, 0.471], ["La", 0.7829, 0.2898, 0.4292], ["O", 0.6529, 0.7631, 0.9289]]}, "structure_after_r2scan": {"lattice_angstrom": [[11.644, 0.207, -0.286], [0.207, 12.002, 0.27], [-0.286, 0.27, 11.796]], "sites_fractional": [["Al", 0.5945, 0.0267, 0.4599], ["O", 0.2007, 0.9255, 0.9991], ["N", 0.9445, 0.0797, 0.1333], ["La", 0.2656, 0.8561, 0.8051], ["Al", 0.3801, 0.3313, 0.299], ["La", 0.5574, 0.5374, 0.4774], ["La", 0.4309, 0.8219, 0.5471], ["La", 0.4527, 0.6089, 0.8444], ["O", 0.3485, 0.5563, 0.4853], ["N", 0.347, 0.7249, 0.9571], ["N", 0.4932, 0.7217, 0.3761], ["La", 0.6387, 0.8906, 0.8054], ["N", 0.3204, 0.695, 0.6929], ["La", 0.4226, 0.3795, 0.0484], ["N", 0.1615, 0.7301, 0.1636], ["La", 0.609, 0.1323, 0.2275], ["La", 0.5863, 0.3505, 0.7884], ["N", 0.4226, 0.2211, 0.2033], ["Al", 0.8356, 0.2046, 0.1019], ["La", 0.2108, 0.2793, 0.8437], ["O", 0.6627, 0.2932, 0.5955], ["O", 0.1077, 0.8797, 0.6627], ["La", 0.3422, 0.0534, 0.0846], ["O", 0.444, 0.1896, 0.9348], ["La", 0.0881, 0.225, 0.1807], ["Al", 0.2588, 0.794, 0.062], ["La", 0.4082, 0.1, 0.7214], ["O", 0.6798, 0.4642, 0.3418], ["La", 0.7503, 0.4533, 0.118], ["Al", 0.7967, 0.5517, 0.3662], ["Al", 0.8247, 0.7625, 0.2377], ["O", 0.0573, 0.4129, 0.855], ["La", 0.0431, 0.0468, 0.9481], ["O", 0.7698, 0.2704, 0.2205], ["Al", 0.1624, 0.8864, 0.5234], ["Al", 0.5821, 0.8467, 0.3426], ["O", 0.3101, 0.4503, 0.8808], ["La", 0.3279, 0.0867, 0.3817], ["O", 0.8831, 0.802, 0.5547], ["N", 0.6872, 0.8482, 0.2243], ["Al", 0.9238, 0.3925, 0.9208], ["N", 0.9273, 0.3182, 0.0582], ["O", 0.6108, 0.1082, 0.7979], ["N", 0.6439, 0.881, 0.4971], ["O", 0.149, 0.5424, 0.5993], ["La", 0.8609, 0.9718, 0.4463], ["La", 0.9362, 0.8265, 0.7449], ["O", 0.1493, 0.2873, 0.6492], ["O", 0.7272, 0.7559, 0.7003], ["N", 0.5822, 0.4546, 0.9688], ["La", 0.9997, 0.6533, 0.073], ["La", 0.5356, 0.7797, 0.0823], ["La", 0.8061, 0.1557, 0.7271], ["O", 0.9129, 0.8136, 0.1188], ["O", 0.8215, 0.3728, 0.8004], ["La", 0.7579, 0.5839, 0.7995], ["Al", 0.5809, 0.115, 0.945], ["O", 0.2249, 0.0727, 0.791], ["O", 0.8936, 0.0105, 0.6429], ["O", 0.9445, 0.6089, 0.7056], ["O", 0.4556, 0.9039, 0.7326], ["N", 0.9106, 0.4764, 0.4586], ["O", 0.2876, 0.9697, 0.549], ["O", 0.5904, 0.5273, 0.6951], ["O", 0.9272, 0.8119, 0.3395], ["O", 0.4697, 0.337, 0.4282], ["La", 0.9702, 0.4039, 0.6415], ["O", 0.2484, 0.2846, 0.3602], ["Al", 0.2553, 0.6418, 0.564], ["Al", 0.5234, 0.2573, 0.5507], ["O", 0.0721, 0.9869, 0.4422], ["La", 0.2753, 0.3793, 0.5355], ["N", 0.7042, 0.1523, 0.0317], ["La", 0.9907, 0.6571, 0.4855], ["O", 0.9959, 0.1668, 0.803], ["N", 0.7091, 0.1111, 0.4074], ["O", 0.9158, 0.2294, 0.5704], ["La", 0.1449, 0.5845, 0.8044], ["O", 0.3708, 0.8502, 0.1512], ["O", 0.1787, 0.1827, 0.0198], ["La", 0.0765, 0.1027, 0.6302], ["O", 0.5557, 0.972, 0.9934], ["O", 0.5022, 0.1109, 0.54], ["O", 0.3693, 0.4637, 0.2267], ["N", 0.4242, 0.2925, 0.6637], ["La", 0.3183, 0.6572, 0.2956], ["N", 0.1998, 0.7543, 0.4579], ["N", 0.8365, 0.6107, 0.226], ["Al", 0.7381, 0.7653, 0.5513], ["O", 0.8718, 0.5297, 0.9646], ["N", 0.4937, 0.9873, 0.3388], ["La", 0.0772, 0.8963, 0.2418], ["O", 0.066, 0.7354, 0.8892], ["O", 0.2053, 0.0554, 0.2276], ["La", 0.7835, 0.9599, 0.0637], ["O", 0.8383, 0.9509, 0.8743], ["O", 0.7384, 0.6457, 0.4704], ["La", 0.7818, 0.2952, 0.4243], ["O", 0.6224, 0.7272, 0.9135]]}, "run_times": ["r²SCAN and HSE06 on the channel's crystal in our DFT code (8 atoms): 44 s on 16 vCPUs (Intel Xeon).", "melt, quench and vibrations of the glass with PET-MAD, 6 runs (99 atoms): 1,739 to 2,345 s each on 4 vCPUs (AMD EPYC).", "r²SCAN relaxation of the glass in our DFT code, 6 runs (99 atoms): 188 to 431 s each on 16 vCPUs (AMD EPYC).", "levels of the glass in our DFT code, once with HSE06 and twice with dielectric-dependent PBE0, 6 runs (99 atoms): 230 to 363 s each on 16 vCPUs (AMD EPYC).", "melt and quench of the insulator on the channel with PET-MAD, 10 runs (224 atoms): 849 to 2,322 s each on 16 vCPUs (AMD EPYC).", "r²SCAN relaxation of the stack in our DFT code, 10 runs (224 atoms): 417 to 1,387 s each on 16 vCPUs (Intel Xeon)."]}